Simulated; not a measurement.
{"formula": "MgZnO2", "space_group": "Pna2_1", "property": "Seebeck coefficient against doping and temperature", "of": {"carriers": "electrons"}, "method": {"name": "Boltzmann equation at a constant relaxation time, on HSE06's bands with spin–orbit coupling, as our own script fitted them to its levels and r²SCAN's", "program": "The DFT code and BoltzTraP2 26.3.1", "known_error": "In our only tests with gaps over 1 eV in r²SCAN, on three oxides and TiCoSb, whose gaps reach 2.2 eV, it fell short of all 14 measured coefficients, typically by a third."}, "notes": ["BoltzTraP2 interpolated the bands from 113 k-points that symmetry leaves distinct, and misses further points near the edges by about 2 meV.", "Each mass is that of one parabolic band with as many electrons and the same conductivity or Seebeck coefficient.", "The values without an axis are for grains of all orientations side by side.", "While one sign of carrier conducts, the coefficient depends on how the relaxation time changes with energy, and not on its length. The second set of values has scattering in proportion to the density of states, which in doped crystals missed measurements by more, nearly always falling short, and sometimes had the wrong sign.", "The highest power factor is sought among the dopings of 10¹⁷ to 10²¹ per cm³ that give the coefficient the carriers' own sign, and leave the Fermi level within 0.5 eV of the gap.", "Doping only moves the Fermi level in the static crystal's bands, which is crude at 10²¹ per cm³. Phonon drag and polarons are left out, and whether the crystal can be so doped or so heated isn't calculated.", "The remaining notes are on the crystal's structure and ground state.", "The gap in r²SCAN is typically 20 to 30% too narrow, by our tests."], "caution": "Some of these results are doubtful; see the notes after them.", "values": {"net_doping_per_cm3": [1e+18, 1e+19, 1e+20, 1e+21], "seebeck_coefficient_microvolt_per_K": {"300 K": [-351, -166, -46, null], "600 K": [-440, -247, -89, null], "900 K": [-493, -298, -125, null]}, "seebeck_coefficient_with_scattering_by_density_of_states_microvolt_per_K": {"300 K": [-302, -127, -28, null], "600 K": [-391, -201, -57, null], "900 K": [-443, -249, -85, null]}, "seebeck_coefficient_by_axis_microvolt_per_K": {"a": {"300 K": [-351, -166, -46, null], "600 K": [-440, -247, -89, null], "900 K": [-493, -298, -125, null]}, "b": {"300 K": [-351, -166, -47, null], "600 K": [-440, -247, -89, null], "900 K": [-494, -298, -125, null]}, "c": {"300 K": [-350, -166, -46, null], "600 K": [-440, -247, -89, null], "900 K": [-493, -298, -125, null]}}, "conductivity_over_relaxation_time_1e18_per_ohm_m_s": {"300 K": [0.084, 0.84, 7.8, null], "600 K": [0.082, 0.82, 7.7, null], "900 K": [0.08, 0.8, 7.6, null]}, "conductivity_over_relaxation_time_by_axis_1e18_per_ohm_m_s": {"a": {"300 K": [0.084, 0.83, 7.8, null], "600 K": [0.082, 0.81, 7.7, null], "900 K": [0.079, 0.79, 7.5, null]}, "b": {"300 K": [0.084, 0.84, 7.8, null], "600 K": [0.082, 0.82, 7.7, null], "900 K": [0.08, 0.8, 7.6, null]}, "c": {"300 K": [0.085, 0.85, 7.9, null], "600 K": [0.083, 0.83, 7.8, null], "900 K": [0.081, 0.8, 7.7, null]}}, "fermi_level_above_the_conduction_band_bottom_eV": {"300 K": [-0.04, 0.04, 0.23, null], "600 K": [-0.13, 0.0, 0.22, null], "900 K": [-0.25, -0.06, 0.2, null]}, "conductivity_mass_in_electron_masses": {"300 K": [0.33, 0.34, 0.36, null], "600 K": [0.34, 0.34, 0.36, null], "900 K": [0.35, 0.35, 0.37, null]}, "seebeck_mass_in_electron_masses": {"300 K": [0.33, 0.33, 0.34, null], "600 K": [0.33, 0.33, 0.34, null], "900 K": [0.33, 0.33, 0.34, null]}, "highest_power_factor_over_relaxation_time_1e10_W_per_m_K2_s": {"300 K": 2.4, "600 K": 6.6, "900 K": 12}, "doping_at_that_power_factor_per_cm3": {"300 K": 2e+19, "600 K": 5e+19, "900 K": 9e+19}, "seebeck_coefficient_at_that_power_factor_microvolt_per_K": {"300 K": -132, "600 K": -131, "900 K": -134}, "gap_of_these_bands_eV": 3.89}, "structure": {"cell": {"a": 5.644, "b": 6.494, "c": 5.154}, "sites": [["Mg", "4a", 0.0863, 0.1249, 0], ["Zn", "4a", 0.0825, 0.6251, -0.0002], ["O", "4a", 0.083, 0.1232, 0.6164], ["O", "4a", 0.0825, 0.6267, 0.6142]], "relaxed_in": "r²SCAN", "starting_structure": "a calculated one from the Alexandria database"}, "ground_state": {"method": "r²SCAN", "program": "dft", "energy_above_hull_meV_per_atom": 52, "magnetic_order": "none"}, "notes_on_the_results": {"notes": ["The bands are r²SCAN's, corrected by a fit to HSE06's own levels at 40 k-points. Near the edges the fit misses a point that is left out of it by about 4 meV, on average.", "The bands have a gap of 3.89 eV, against a gap of 2.71 eV in r²SCAN with spin–orbit coupling.", "Within 0.3 eV of their bottom, the conduction bands have minima at Γ (one valley).", "A null Seebeck coefficient at one doping is where the Fermi level would lie over 0.5 eV beyond the gap, which wasn't calculated."]}, "run_times": {"this_property": ["r²SCAN+SOC single point with band energies, 5 runs (16 atoms, 48 k-points): from 11 s (bands at 3 k-points) to 27 s (bands at 56 k-points) on 16 vCPUs (AMD EPYC), summing to 93 s.", "Gaussian-process model of a hybrid's correction to the bands, 3 runs: 1 to 2 s each on 4 vCPUs (AMD EPYC), summing to 5 s.", "HSE06+SOC single point with band energies, 2 runs (16 atoms, 24 k-points, light settings): 2.8 min (bands at 12 k-points) and 3.4 min (bands at 18 k-points) on 16 vCPUs (AMD EPYC).", "BoltzTraP2, band interpolation and Boltzmann transport (16 atoms, 26 bands, 113 irreducible k-points): 9 s on 4 vCPUs (AMD EPYC).", "BoltzTraP2, band interpolation and search for valleys (16 atoms, 26 bands, 113 irreducible k-points): 3 s on 4 vCPUs (AMD EPYC).", "Together these used 2.1 vCPU-hours."]}}